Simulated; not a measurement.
{"formula": "BaMg2Sn2", "space_group": "P4/nmm", "property": "orbital make-up of the electronic states", "method": {"name": "r²SCAN, with Löwdin's projections of the states", "program": "our DFT code", "known_error": "In our tests on 61 crystals, our DFT code and VASP agreed within 0.05 eV on a centre and 1 point on a share nine times in ten, but another choice of orbitals often changes a share by 10 to 60% of itself, and typically moves a centre by 0.1 eV, or by 0.3 for an early metal's d and 0.7 for a metal's p."}, "notes": ["Our DFT code projects the states on free atoms' orbitals, made orthogonal by Löwdin's method, and our own script averages over energy, so counts and shares are approximate.", "A shell's centre is the mean energy of the middle 80% of its filled states, over all its element's atoms, and its marks are the means around their 10% and 90% points. Its count includes its share of the bonds, so a formally empty shell has one too.", "Energies are from the Fermi level, and states are counted down to −17 eV. A shell may have gaps between its marks, so its centre is a mean and needn't be a level. Weight in a distant band can pull a mark far out, and the centre too.", "Densities of states are of both spins, and are converged to about 5%, except beside narrow peaks and in dips. Those at the Fermi level are averaged over about 0.1 eV, so beside a steep edge they take in its tail.", "The rest of the states lies in shells that aren't named, such as most elements' outer s, or in no orbital, as between the atoms. Most metals' empty p shells aren't projected on, so their neighbours' counts and shares take in part of that weight.", "The empty d shell of Ba is projected on for the shares, and not for the counts.", "The d shell of Ba is wide enough to take in part of the neighbours' states, so its weight at the Fermi level can be too high.", "These states are calculated without spin–orbit coupling, which would split Ba 5p and Sn 5p.", "The remaining notes are on the crystal's structure and ground state.", "A crystal with this formula and space group has been made, but this one began from another, predicted structure, and needn't have the same arrangement of atoms."], "values": {"filled_shells": {"Ba 5p": {"electrons_per_atom": 6.0, "centre_eV": -13.98, "lower_mark_eV": -14.0, "upper_mark_eV": -13.9}, "Sn 5s": {"electrons_per_atom": 1.7, "centre_eV": -7.18, "lower_mark_eV": -8.6, "upper_mark_eV": -3.7}, "Sn 5p": {"electrons_per_atom": 4.0, "centre_eV": -1.94, "lower_mark_eV": -4.3, "upper_mark_eV": -0.6}}, "states_at_the_fermi_level_per_eV_per_atom": 0.22, "mean_states_per_eV_per_atom_in_ranges_from_the_fermi_level": {"−1.5 to 0 eV": 0.54, "−0.3 to 0 eV": 0.17, "0 to 0.3 eV": 0.17, "0 to 1.5 eV": 0.26}, "shares_at_the_fermi_level_percent": {"Sn 5p": 75, "Ba 5d": 13, "Sn 5s": 6, "the rest": 7}, "states_at_the_fermi_level_per_eV_per_atom_of_its_element": {"Ba 5d": 0.14, "Sn 5s": 0.033, "Sn 5p": 0.41}}, "structure": {"origin_choice": 2, "cell": {"a": 4.902, "c": 12.172}, "sites": [["Ba", "2c", 0.25, 0.25, 0.252], ["Mg", "2a", 0.75, 0.25, 0], ["Mg", "2c", 0.25, 0.25, 0.6344], ["Sn", "2b", 0.75, 0.25, 0.5], ["Sn", "2c", 0.25, 0.25, 0.8652]], "relaxed_in": "r²SCAN", "starting_structure": "a calculated one from the Alexandria database"}, "ground_state": {"method": "r²SCAN", "program": "our DFT code", "energy_above_hull_meV_per_atom": 10, "magnetic_order": "none"}, "notes_on_the_results": {"notes": ["Within 1.5 eV of the Fermi level the density of states, per eV and atom and averaged over about 0.1 eV, is highest (0.87) at −1.40 eV. It stays above half of that from −1.83 to −0.43 eV, which reaches beyond those 1.5 eV. Within 1.5 eV of the Fermi level it is lowest (0.10) at +0.50 eV.", "The remaining notes are on the crystal's structure and ground state.", "The crystal lies 10 meV per atom above another structure of this formula, one from the Materials Project in space group P4/nmm too but with its atoms arranged differently."]}, "run_times": {"this_property": ["Our DFT code, r²SCAN single point with density of states, 2 runs (10 atoms, 147 k-points, 1,176-point k-mesh for the density of states): 17 to 22 s each on 16 vCPUs (AMD EPYC).", "Of these, the runs added for the analysis of the shells (methods run: r²SCAN) used 4.5 vCPU-minutes.", "Of these, the runs added for the analysis of the Fermi level (methods run: r²SCAN) used 5.9 vCPU-minutes.", "A calculation may also rest on runs that weren't added for it."]}}